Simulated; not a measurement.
{"formula": "BaMo4O8(PO4)2", "space_group": "I-42m", "property": "doping limits", "method": {"name": "r²SCAN supercells of the charged native defects, at one k-point, corrected for their size, and set against HSE06's band edges", "program": "VASP 6.6.1, with our DFT code for the band edges and the permittivity, and pydefect 0.10.1 for the correction", "known_error": "Where two crystals' limits differed by 0.75 eV or more, the one with the lower value had reached the higher measured carrier density in 26 of 26 p-type pairs, mostly against three oxides, and 36 of 47 n-type ones, and in wide gaps the limits can be too hopeful by 0.7 eV or more."}, "notes": ["The limits are from vacancies of Ba, Mo, P and O; the vacancy of a whole PO₄ ion; interstitial Ba, Mo, P and O; the antisites O on Ba, O on P, O on Mo, Ba on O, P on O, Mo on O, Mo on Ba, Mo on P and P on Mo. Net charges are in brackets, with any spin. With its electrons paired, each is taken at its usual charges, or, if it has none, at growing charges of both signs, up to one that is too great for it, and beyond 4 only as far as its ions' full charges lead. Unpaired electrons are tried where one of those states has a level for them. A listed state needn't be the defect's stable one anywhere in the gap, and at a high charge may include carriers that the host traps beside it. No molecular ion was calculated as an interstitial. The supercell has 92 atoms, and its images lie 10.6 Å apart. There, at one mean-value k-point, away from Γ, VASP relaxed 185 defect structures with PBEsol, and then, with r²SCAN, each defect's best at each charge that it held. A relaxation stops, often at its first step in the second functional, once it is predicted to gain under 4 meV more in the first or 8 meV in the second, and that gain is counted. One that runs out of steps may have up to 50 meV left. The size correction (after Kumagai and Oba) uses a static permittivity of 7.6 to 9.0 by axis.", "A limit is the Fermi level at which the first of these native defects costs nothing, and says nothing of whether a dopant dissolves or is shallow.", "Aligned by the mean electrostatic potential, HSE06's valence-band top lies 0.63 eV below r²SCAN's, and its conduction-band bottom 0.26 eV above r²SCAN's, whose gap is 2.32 eV with the supercell's settings. HSE06 can make a gap this wide too narrow, and both limits too hopeful. In our tests the limits were up to 0.7 eV too hopeful in main-group oxides and nitrides, and the gaps fell shortest in salts, while those of titanates and a tantalate were about right. The chemical potentials are bounded by the crystal's competing phases, calculated in our DFT code with r²SCAN at 0 K, and by O₂ at 1000 K and 1 bar, with free energies from CODATA and the NIST-JANAF tables. Any lower form of its own formula is ignored.", "The remaining notes are on the crystal's structure and ground state.", "The gap in r²SCAN is typically 20 to 30% too narrow, by our tests."], "caution": "Some of these results are doubtful; see the notes after them.", "structure": {"cell": {"a": 7.475, "c": 11.254}, "sites": [["Ba", "2a", 0, 0, 0], ["Mo", "8i", 0.1219, 0.1219, 0.3697], ["P", "4c", 0, 0.5, 0], ["O", "8i", 0.1291, 0.1291, 0.5865], ["O", "8i", 0.1411, 0.1411, 0.2211], ["O", "16j", 0.1144, 0.3744, 0.9222]], "relaxed_in": "r²SCAN", "starting_structure": "a measured one from the Crystallography Open Database"}, "values": {"host_band_gap_eV": 3.21, "p_type_limit_above_valence_band_eV": null, "n_type_limit_below_conduction_band_eV": 0.5, "growth_for_these_limits": "the best for each doping", "are_only_lower_bounds": true}, "ground_state": {"method": "r²SCAN", "program": "our DFT code", "energy_above_hull_meV_per_atom": 0, "magnetic_order": "none"}, "notes_on_the_results": {"notes": ["p-type limit: not settled, since a calculation gave no energy for Mo on Ba (4+), which might pin first. The structures that did settle put it at −0.20 eV or more, counted from the valence-band top into the gap. Only with the Fermi level at that value would Mo on P (+) and interstitial Ba (2+) cost nothing. This is with chemical potentials, counted from the elements at 0 K, of −6.34 eV for Ba, −2.38 eV for Mo, −3.22 eV for P and −2.02 eV for O, in equilibrium with solid Mo₃O₆(P₂O₇) (structure by analogy) and solid BaMo₂O₃(PO₄)(P₂O₇) from Alexandria. The limit depends on how stable solid Mo₃O₆(P₂O₇) and solid BaMo₂O₃(PO₄)(P₂O₇) really are, for which only a predicted structure was used.", "In that growth, with the Fermi level at the valence-band top, the formation energies, in the order in which the donors would pin it, are 0.20 eV for Mo on P (+), 0.41 eV for interstitial Ba (2+), 1.43 eV for interstitial Mo (5+, spin 3/2), 1.73 eV for interstitial Mo (6+, spin 1), 1.53 eV for interstitial Mo (4+, spin 1), 1.34 eV for interstitial Mo (3+, spin 3/2), 1.00 eV for the O vacancy (2+), 2.76 eV for the PO₄ vacancy (5+), 4.16 eV for interstitial Mo (7+, spin 3/2), 2.74 eV for Ba on O (4+, spin 1), 3.76 eV for Mo on O (5+, spin 1/2), 3.33 eV for O on Ba (4+, spin 1), 3.40 eV for the PO₄ vacancy (4+, spin 1/2), 4.24 eV for Mo on O (4+), 4.50 eV for O on Mo (4+, spin 1), 3.63 eV for interstitial P (3+), 3.92 eV for O on Ba (3+, spin 1/2), 4.02 eV for the PO₄ vacancy (3+), 1.34 eV for the O vacancy (+, spin 1/2), 4.35 eV for P on O (3+), 4.55 eV for Mo on O (3+, spin 1/2), 4.87 eV for O on Mo (3+, spin 3/2), 3.28 eV for Ba on O (2+), 3.48 eV for interstitial P (2+, spin 1/2), 4.31 eV for O on Ba (2+), 4.34 eV for P on O (2+, spin 1/2), 5.08 eV for Mo on O (2+), 2.61 eV for interstitial Ba (+, spin 1/2), 5.35 eV for O on Mo (2+, spin 1), 4.65 eV for P on O (+), 5.18 eV for O on Ba (+, spin 1/2), 5.32 eV for Ba on O (+, spin 1/2) and 6.03 eV for Mo on O (+, spin 1/2). Where a defect costs more at a greater charge, by these energies it never takes that charge with the Fermi level in the gap. For the PO₄ vacancy (2+) there is only a rough estimate from PBEsol, by which it would pin the Fermi level later. Mo on P (+) has 4 O at 1.76 Å, where P had 4 O at 1.54 Å.", "n-type limit: 0.50 eV, counted from the conduction-band bottom into the gap. With the Fermi level there, the Ba vacancy (2−) costs nothing. This is in the growth that favours n-type doping most, with chemical potentials, counted from the elements at 0 K, of −6.00 eV for Ba, −2.08 eV for Mo, −3.16 eV for P and −2.12 eV for O, in equilibrium with solid Mo₄O₁₁ from OQMD, solid MoO₂ from the Materials Project and solid Ba₂P₂O₇ from the Materials Project. The limit depends on how stable solid Mo₄O₁₁ really is, for which only a predicted structure was used.", "In that growth, with the Fermi level at the conduction-band bottom, the formation energies, in the order in which the acceptors would pin it, are −1.01 eV for the Ba vacancy (2−), 0.61 eV for interstitial O (2−), 2.05 eV for the Mo vacancy (6−), 0.35 eV for the Ba vacancy (−, spin 1/2), 1.32 eV for the P vacancy (3−, spin 1), 1.22 eV for the P vacancy (2−, spin 3/2), 2.22 eV for P on Mo (3−), 5.05 eV for O on Mo (4−, spin 1), 1.47 eV for the P vacancy (−, spin 2), 4.52 eV for O on Mo (3−, spin 3/2), 6.10 eV for Mo on O (4−), 3.56 eV for O on Ba (2−), 5.63 eV for Mo on O (3−, spin 1/2), 5.68 eV for P on O (3−), 4.17 eV for O on Mo (2−, spin 1), 2.37 eV for P on Mo (−), 5.11 eV for Ba on O (2−), 5.17 eV for P on O (2−, spin 1/2), 6.25 eV for Mo on O (2−), 4.45 eV for P on O (−), 4.88 eV for O on Ba (−, spin 1/2), 5.47 eV for O on Mo (−, spin 1/2), 5.51 eV for Ba on O (−, spin 1/2), 6.30 eV for Mo on O (−, spin 3/2) and 7.23 eV for O on P (−). Where a defect costs more at a greater charge, by these energies it never takes that charge with the Fermi level in the gap. For O on Ba (4−) there is only a rough estimate from PBEsol, by which it would pin the Fermi level later. Around the Ba vacancy (2−), its 12 nearest O (at first 2.90 to 3.05 Å away) move about 0.1 Å outwards.", "O on P (+), O on Mo (+), P on O (5+), P on O (4+), Mo on O (6+), Mo on P (3+) and Mo on P (2+) are left out, since each doesn't hold that charge here, and takes electrons from the valence band or from distant atoms. The P vacancy (4−), the Mo vacancy (5−), interstitial O (−), O on P (3−), O on P (2−), O on Mo (6−), O on Mo (5−), Ba on O (4−), Ba on O (3−), P on Mo (2−), P on Mo (4−) and Mo on O (5−) are left out, since each doesn't hold that charge here, and gives electrons to the conduction band or to distant atoms. O on Ba (3−) and O on Ba (5−) are left out, since each gave no energy, so a limit may in truth lie deeper in the gap. Whether a defect holds a charge was tested only in PBEsol or r²SCAN, so a state that is left out might be held with the Fermi level between r²SCAN's band edge and HSE06's. One of the runs for each of Ba on O (4+, spin 1), O on Ba (4−) and O on Mo (4−, spin 1) gave no usable energy, so a cheaper form may have been missed. A hole or an electron in a wide orbital that is made of a band's own states is taken to move with that band's edge from r²SCAN to HSE06. The formation energies above include that change, which is 1.26 eV for interstitial Mo (7+, spin 3/2), 0.26 eV for O on Mo (4−, spin 1), 0.26 eV for O on Mo (3−, spin 3/2), 0.53 eV for P on O (3−) and 0.26 eV for P on O (2−, spin 1/2).", "A self-trapped electron in the perfect crystal, which isn't counted here, costs nothing with the Fermi level 0.57 eV below the conduction-band bottom, so by this method it pins the Fermi level there first."]}, "run_times": {"this_property": ["Our DFT code, r²SCAN single point (23 atoms, 3×3×3 k-mesh): 10 s on 4 vCPUs (AMD EPYC).", "Our DFT code, HSE06 single point with band energies (23 atoms, 3×3×3 k-mesh, bands at 5 k-points): 2.1 min on 16 vCPUs (AMD EPYC).", "Our DFT code, r²SCAN single point with band energies (23 atoms, 75 k-points, bands at 4 k-points): 17 s on 4 vCPUs (AMD EPYC).", "Our DFT code, r²SCAN DFPT Γ-point phonons, permittivity and Born charges with their ground state (23 atoms, 75 k-points, further k-points of its own for the field's response): 71 s on 16 vCPUs (AMD EPYC).", "pydefect, finite-size charge corrections, 255 runs: 1 to 4 s each on 4 vCPUs, summing to 12 min.", "Its runs, timed or not, include those on the perfect crystal, and any on an element, but not those behind its hull of competing phases."]}}